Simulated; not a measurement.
{"formula": "FePd2Au2", "space_group": "I4/mmm", "property": "electric field gradients and quadrupole couplings", "method": {"name": "r²SCAN", "program": "our DFT code", "known_error": "These runs use our DFT code's usual PAW data, as the ground state did."}, "notes": ["The gradients are for atoms at rest. Vzz is the tensor's principal value of largest size. A coupling is the size of eQVzz/h, for the isotope's tabulated quadrupole moment Q (Stone, IAEA, INDC(NDS)-0833, 2021).", "Spin–orbit coupling is left out, which can move the gradients at and beside Au. In our tests it moved some heavy elements' by next to nothing, and Bi's in Bi₂Se₃ by over half.", "The gradients are those of the magnetic state, whose order, uneven filling of the orbitals or slight distortion can give a site a gradient or an asymmetry that the structure's symmetry forbids. Where it makes a site's atoms differ, the largest is given. An NQR line leaves out the hyperfine field of that order, which would split it.", "The remaining notes are on the crystal's structure and ground state.", "r²SCAN puts the magnetic metals Cr, Fe and Co too low in energy beside many of their compounds, so one that has been made can seem unstable, most of all where that element is among its competing phases.", "r²SCAN can give a metal moments that are too large, or that the real one lacks, and can choose the wrong order."], "caution": "Some of these results are doubtful; see the notes after them.", "values": {"sites": {"Fe": {"Vzz_1e21_V_per_m2": 1.08, "asymmetry": 0.0}, "Pd": {"Vzz_1e21_V_per_m2": -0.93, "asymmetry": 0.0, "isotope": "105Pd", "quadrupole_coupling_size_MHz": 14.8, "highest_NQR_line_MHz": 4.45}, "Au": {"Vzz_1e21_V_per_m2": 0.95, "asymmetry": 0.0, "Vzz_axis": "along c", "isotope": "197Au", "quadrupole_coupling_size_MHz": 12.6, "highest_NQR_line_MHz": 6.28}}}, "structure": {"cell": {"a": 2.907, "c": 18.445}, "sites": [["Fe", "2a", 0, 0, 0], ["Pd", "4e", 0, 0, 0.4142], ["Au", "4e", 0, 0, 0.1939]], "relaxed_in": "r²SCAN", "starting_structure": "a calculated one from the Alexandria database"}, "ground_state": {"method": "r²SCAN", "program": "our DFT code", "energy_above_hull_meV_per_atom": 3, "magnetic_order": "antiferromagnetic", "kind_of_order_is_decided_in_this_method": false}, "notes_on_the_results": {"notes": ["At Au, a coarser mesh of k-points changes the gradient by 9%.", "By Löwdin's projections in our DFT code, Au's d orbitals hold 9.77 electrons, and dxy + dx²−y² − (dxz + dyz)/2 − dz² is 0.00, with z along the axis of Vzz. These counts move charge from anions to cations, so they compare only between sites with like neighbours, and to about 0.03 electron. A positive imbalance makes Vzz more positive, but uneven p orbitals, which aren't counted, often outweigh it.", "The gradient at Pd is what is left of large parts that cancel. In our repeats of gradients over 0.3 × 10²¹ V/m² that passed our other checks, our DFT code's and VASP's sizes differed by over a quarter at 3 of 36 sites of Pd.", "The gradient at Au is less sure than the known error says. Those of linear gold(I) were 11 to 38% too small, and those of square-planar gold(III) up to 1.9 mm/s off, most of all where the measured one is near zero.", "At Fe and Pd, a coarser mesh of k-points may change the gradient by up to a quarter, or by 0.04 × 10²¹ V/m² where it is small.", "The remaining notes are on the crystal's structure and ground state.", "The magnetic order is undecided, since the lowest states are too close to rank with confidence."]}, "run_times": {"this_property": ["Our DFT code, r²SCAN single point with electric field gradients (10 atoms, 2,400 k-points, spin-polarised): 57 s on 16 vCPUs (Intel Xeon).", "Our DFT code, r²SCAN single point with electric field gradients on a coarser k-mesh as a check (10 atoms, 1,296 k-points, spin-polarised): 3.2 min on 4 vCPUs (Intel Xeon).", "Our DFT code, r²SCAN single point (10 atoms, 576 k-points, spin-polarised): 32 s on 16 vCPUs (AMD EPYC).", "Together these used 37 vCPU-minutes."]}}